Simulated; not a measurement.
{"step": "Cu(cyclo[CH2CH2CHCHCH2CHCHCH])* → Cu* + cyclo[CH2CH2CHCHCH2CHCHCH]*", "face": "θ-CuAl₂(101)", "about": "Part of a network of reactions for the thermal atomic layer deposition of CuAl2 on itself. The slab was cut from the crystal at rev-vdW-DF2's lattice (a = 6.044, c = 4.870 Å), and is 6.3 Å thick, with its lowest 42% of atoms held and Al and Cu outermost. In rev-vdW-DF2 its surface energy is 20% above that of the lowest face that was tried, (001), at chemical potentials midway between those of the film's equilibria with its two neighbouring solids. In rev-vdW-DF2's tests of this slab with Cl, CO and an adatom, a finer k-mesh than the energies' moved an energy of adsorption by up to 0.03 eV (2.5%), a wider cell (where the site was the same) by 0.01 eV (1.1%), and more held layers by 0.11 eV (10.4%), where the percentages are of those energies' mean size. By rev-vdW-DF2's static energies this ending would take up more Al even at the film's Al-poor limit, so a lone fragment here binds to a face that would probably be partly covered. The film is taken to be this form of the crystal, though it may grow in another, or be amorphous.", "method": "Plane-wave PAW DFT in our DFT code. rev-vdW-DF2 made the structures and vibrations, from starts that learned potentials proposed, and r²SCAN+rVV10, optB88-vdW and RPBE are single points on those structures. optB88-vdW is close kin to rev-vdW-DF2, so their agreement shows little, and RPBE has no dispersion, so it binds large fragments too weakly. A star marks what is adsorbed. Each fragment is alone in its cell on a clean face, where a film that grows is crowded and rough. Energies are electronic, with no zero-point energy unless they say so. The slab is Al48Cu24, with its lowest 30 atoms held, in a cell of 1.41 nm² by 25 Å, with a dipole correction. Its k-mesh is 2×2 shifted for structures and 3×3 shifted for energies, which are extrapolated from a Gaussian smearing of 0.2 eV. Each energy had a search for lower electronic states. rev-vdW-DF2's also tested for a magnet, and the other methods have spin only where it found one. Wavenumbers are with the slab held still, so by the reduced mass the stretch of a bond to one of its atoms is too low, by up to about half where that atom is much the lighter. Reactants and products are each at their lowest found, and apart, from runs that aren't among those timed here. Atoms count as bonded within 1.22 times the sum of their covalent radii plus 0.1 Å, and hollows of different stacking aren't told apart.", "search": "The learned potential PET-MAD began 32 scans, and refined the lowest, which it also tried at 24 other places. Another learned potential climbed from 32 copies of the lowest tops. DFT tried 2 of the lowest paths, and a lower one may exist. Moves between sites and conformers are taken to be faster than the step. One calculator jumped between all these structures, which is the likely cause of any warning on its trajectory's energy.", "known_errors": ["Against 15 barriers of small molecules on Ru, Rh, Ir and NiAl, derived from measurements (three are those of functionals that match molecular beams, one of them RPBE), the mean absolute error was 0.41 eV (46% of the mean size) in rev-vdW-DF2, 0.50 (55%) in r²SCAN+rVV10, 0.35 (39%) in optB88-vdW and 0.16 (18%) in RPBE. On average rev-vdW-DF2 put the 7 from the gas 0.56 eV (77%) too low, the 5 splittings on the surface 0.29 eV (31%) too low and the 3 recombinations 0.28 eV (22%) too high. In rev-vdW-DF2, 29 differences between them of over 0.2 eV (0.87 on average) were 58% off, and 86% had the right sign. So rev-vdW-DF2 missed our pass mark (0.2 eV and 25%, with differences under 50% off and 85% right in sign). RPBE met it. Trends between faces are barely tested. No measured case had a halogen, a precursor or a large ligand, or was on Mo or a silicide.", "In all 26 whole reactions that were checked against tabulated enthalpies (of metal halides, carbonyls and RuO₄), all four methods put the way from the gaseous precursor to the film too far uphill, by a mean 1.6 to 1.9 eV a molecule (47% to 57% of the mean size). Their spread doesn't show this error, and how it's shared among the steps is unknown.", "A random 162 steps were searched again on PET-MAD alone, about three times as hard and from another seed. In rev-vdW-DF2 its top was over 0.1 eV lower (about 14% of a typical barrier) in 24, and that much higher in 11. Only 10 of the lower ones were converged saddles that lead to the products, and those were at most 0.5 eV lower.", "As a test of the program alone, VASP made r²SCAN+rVV10 single points on the same structures for 1099 steps of smaller fragments without spin. Its barriers differed from our DFT code's by a mean 0.004 eV (0.6% of their mean size), and by at most 0.03."], "outcome": "The top is a saddle that was converged on DFT's forces, with a negative curvature along its mode. DFT relaxations from its two sides gave the structures before and after it. Those could stop at 0.05 eV/Å, so either may be a shelf and no true minimum.", "top_above_the_reactants_eV": {"rev-vdW-DF2": 0.49, "r²SCAN+rVV10": 0.37, "optB88-vdW": 0.45, "RPBE": 0.77, "range": "0.40 eV, 77% of their mean size (0.12 eV without RPBE)"}, "reaction_energy_eV": {"rev-vdW-DF2": 0.0, "r²SCAN+rVV10": 0.03, "optB88-vdW": 0.01, "RPBE": -0.1, "range": "0.13 eV, of values near zero (0.03 eV without RPBE)", "signs": "too near zero to tell"}, "rates": {"about": "By transition-state theory, at kT/h over the highest in free energy of the top and the two sides, with no tunnelling, diffusion or count of equivalent paths. Where two fragments meet, a constant is per site, and is to be multiplied by both coverages. The adsorbate's atoms vibrate harmonically on a rigid slab, with imaginary modes and those under 50 cm⁻¹ raised to that, which understates the entropy of what is loosely bound.", "°C": [200, 300, 400], "forward": {"rev-vdW-DF2_zero_point_change_to_the_top_eV": 0.01, "rev-vdW-DF2_prefactor_over_the_top_at_300_°C_per_s": "6.2e+11", "log10_rate_constant_per_s": {"rev-vdW-DF2": [6.5, 7.4, 8.1], "r²SCAN+rVV10": [7.7, 8.4, 8.9], "optB88-vdW": [6.9, 7.8, 8.4], "RPBE": [3.5, 5.0, 6.0], "range": [4.2, 3.4, 2.9], "range_without_RPBE": [1.2, 1.0, 0.8]}}, "backward": {"rev-vdW-DF2_zero_point_change_to_the_top_eV": -0.01, "rev-vdW-DF2_prefactor_over_the_top_at_300_°C_per_s": "7.9e+11", "log10_rate_constant_per_s": {"rev-vdW-DF2": [6.8, 7.7, 8.3], "r²SCAN+rVV10": [8.4, 9.0, 9.4], "optB88-vdW": [7.3, 8.1, 8.6], "RPBE": [2.7, 4.3, 5.4], "range": [5.7, 4.7, 4.0], "range_without_RPBE": [1.6, 1.3, 1.1]}}}, "in_rev-vdW-DF2": {"apart": {"Cu(cyclo[CH2CH2CHCHCH2CHCHCH])*": "Cu to 5 Al and 1 Cu; C to 1 Al", "Cu*": "Cu to 5 Al and 1 Cu", "cyclo[CH2CH2CHCHCH2CHCHCH]*": "C to 1 Al; C to 1 Cu"}, "along_the_path": {"before": {"eV_against_the_top_on_the_structures_mesh": -0.49, "parting_Cu1–C9_Å": 2.25, "bonded": "Cu to 5 Al and 1 Cu; C to 1 Al"}, "top": {"eV_against_the_top_on_the_structures_mesh": 0.0, "parting_Cu1–C9_Å": 3.82, "bonded": "Cu to 5 Al and 2 Cu; C to 1 Cu (×2); C to 1 Al"}, "after": {"eV_against_the_top_on_the_structures_mesh": 0.0, "parting_Cu1–C9_Å": 3.95, "bonded": "Cu to 6 Al and 3 Cu; C to 1 Cu (×2); C to 1 Al"}}, "at_the_top": {"bonds_to_the_slab_Å": {"Cu1–Al(s)": [2.38, 2.43, 2.43, 2.53, 2.57], "Cu1–Cu(s)": [2.48, 2.72], "C2–Cu(s)": [2.36], "C4–Al(s)": [2.08], "C19–Cu(s)": [2.33]}, "own_bonds_Å": {"C2–C4": 1.47, "C4–C6": 1.54, "C6–C9": 1.51, "C9–C11": 1.34, "C11–C13": 1.5, "C13–C16": 1.53, "C2–C19": 1.38, "C16–C19": 1.52}, "bader_charge_e": -2.04, "bader_charges_e": {"Cu1": -1.34, "C2": -0.11, "C4": -0.52, "C6": 0.05, "C9": -0.06, "C11": -0.07, "C13": 0.04, "C16": 0.06, "C19": -0.12}, "work_function_eV": {"clean": 4.6, "with_it": 4.07}, "d_band_centre_of_the_bonded_atoms_when_clean_eV": -3.46, "largest_move_of_a_slab_atom_Å": 1.14, "wavenumbers_cm-1": "48 62 80 85 103 120 175 179 206 206 259 281 290 332 414 523 540 630 683 718 756 776 818 834 880 900 954 963 973 1007 1018 1049 1122 1167 1193 1214 1236 1268 1279 1314 1327 1354 1389 1394 1402 1424 1453 1507 1657 2860 2904 2918 2926 2940 2952 2962 2975 2988 3001 3011", "structure_Å": "Cu1 0.00 0.00 -1.04; C2 3.94 1.35 1.66; H3 4.50 2.15 1.16; C4 2.52 1.67 1.84; H5 2.43 2.75 2.03; C6 1.69 0.88 2.86; H7 0.74 1.43 2.99; H8 2.19 0.92 3.84; C9 1.36 -0.54 2.49; H10 0.34 -0.67 2.10; C11 2.10 -1.65 2.57; H12 1.60 -2.58 2.26; C13 3.50 -1.87 3.06; H14 3.99 -2.58 2.36; H15 3.45 -2.42 4.02; C16 4.42 -0.66 3.25; H17 5.40 -1.07 3.57; H18 4.06 -0.06 4.10; C19 4.71 0.29 2.10; H20 5.78 0.40 1.88; Al(s) -1.44 -1.02 -2.71; Cu(s) 0.72 -2.39 -2.13; Al(s) 2.17 -0.35 -1.94; Al(s) -0.94 1.97 0.02; Cu(s) -2.34 -0.22 -0.26; Al(s) 1.78 1.60 -0.11; Al(s) -0.79 -2.15 0.03; Cu(s) 4.10 -0.20 -0.10"}}, "doubts": ["Some of these results are doubtful; see the notes after them."], "notes_on_the_results": {"doubts": ["On a rigid slab the saddle has no imaginary mode, so its lowest one is left out of the rates.", "The top moves an atom of the slab by 1.14 Å, so it doesn't simply lie on the face as that was cut."]}, "run_times": ["a search for a fragment's poses with the learned potential PET-MAD (92 atoms): 720 s on 16 vCPUs (Intel Xeon).", "a search for a step's saddles with the learned potential PET-MAD (92 atoms): 1,115 s on 16 vCPUs (Intel Xeon).", "rev-vdW-DF2 search for a saddle and its ends in our DFT code, with the learned potential PET-MAD choosing the steps, 2 runs (92 atoms): 666 to 719 s each on 16 vCPUs (AMD EPYC, Intel Xeon).", "rev-vdW-DF2 relaxation of a slab in our DFT code (72 atoms): 53 s on 16 vCPUs (Intel Xeon).", "rev-vdW-DF2 single point on a slab in our DFT code, with a search for lower electronic states, 3 runs (72 to 92 atoms): 18 to 705 s each on 16 vCPUs (AMD EPYC, Intel Xeon).", "r²SCAN+rVV10 single point on a slab in our DFT code, with a search for lower electronic states, 2 runs (72 to 92 atoms): 158 to 322 s each on 16 vCPUs (AMD EPYC, Intel Xeon).", "optB88-vdW single point on a slab in our DFT code, with a search for lower electronic states, 2 runs (72 to 92 atoms): 32 to 68 s each on 16 vCPUs (Intel Xeon).", "RPBE single point on a slab in our DFT code, with a search for lower electronic states, 2 runs (72 to 92 atoms): 27 to 50 s each on 16 vCPUs (AMD EPYC, Intel Xeon).", "searches for saddles and their ends with a learned potential, and not DFT (92 atoms): 40 s on one shared H100.", "rev-vdW-DF2 force constants of an adsorbate by finite differences in our DFT code, 4 runs (92 atoms): 357 to 1,501 s each on 16 vCPUs (AMD EPYC, Intel Xeon)."]}